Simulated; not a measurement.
{"formula": "RbPb2PuCl8", "space_group": "P-1", "property": "relaxed structure and formation energy", "method": {"name": "r²SCAN+U (U = 1 eV on Pu)", "program": "dft", "known_error": "On 18 oxides and halides of Np and Pu in our tests, each left out of the fit of its elements' energies, it missed measured formation enthalpies by 0.04 eV per atom on average, but, partly against estimated enthalpies, it put some halides 0.05 to 0.27 too low."}, "notes": ["A learned potential took the relaxation's first steps, and DFT finished it. No distortion of lower symmetry was looked for, except any that an order of spins or orbitals brings, so the crystal may be unstable against one.", "The values with spin–orbit coupling rest on a further run, with no atom moved and the spins started along c. All the others leave it out. Without spin–orbit coupling, the formation energy of a compound of Pb or Bi is probably too low.", "The hull is built from a list of measured and predicted phases of these elements, in the same method. Most of those were relaxed by a learned potential and then loosely by DFT, which in a few left the potential's cell as it was.", "The energies of the metals with a U, and of O₂, F₂ and Cl₂, each have a shift that is fitted to measured formation enthalpies.", "The density takes Pu's mass number as 244.", "A label such as Cl1 counts that element's sites, in the structure's order.", "The formation energy is relative to bcc Rb, fcc Pb, Pu's fitted energy and Cl₂'s fitted energy.", "Our list of phases has no other structure of this formula, so none was compared.", "The moments on plutonium are the spins alone, without the orbital moment, which opposes the spin and is usually as large or larger. The real moments on plutonium, and their order, may be quite different, or they may vanish. With five 5f electrons plutonium's real moment is about 1 μB at most, and with six it is zero, so a larger spin here doesn't mean a larger real moment.", "Plutonium has no stable isotope, so this crystal is radioactive.", "The formation energy isn't corrected for spin–orbit coupling.", "Without spin–orbit coupling, the gap in r²SCAN+U of a compound of Pb, Bi or Po can be far wider than the real one, as it is in PbTe and Bi₂Te₃.", "With spin–orbit coupling a gap in r²SCAN+U is usually too narrow, so it needn't be nearer the real one than the gap without.", "r²SCAN+U can choose the wrong magnetic order, or give one to a crystal that really has none."], "caution": "Some of these results are doubtful; see the notes after them.", "structure": {"cell": {"a": 6.631, "b": 6.742, "c": 9.036, "alpha": 88.37, "beta": 88.72, "gamma": 89.17}, "sites": [["Rb", "1a", 0, 0, 0], ["Pb", "2i", 0.4912, 0.4959, 0.7526], ["Pu", "1b", 0, 0, 0.5], ["Cl", "2i", 0.2423, 0.845, 0.2847], ["Cl", "2i", 0.2453, 0.3326, 0.4847], ["Cl", "2i", 0.2529, 0.858, 0.7136], ["Cl", "2i", 0.2678, 0.3857, 0.0232]], "relaxed_in": "r²SCAN+U (U = 1 eV on Pu)", "before_relaxation": {"source": "a calculated one from the Alexandria database", "space_group": "P2/m", "cell": {"a": 6.736, "b": 9.039, "c": 6.857, "beta": 90.9}, "sites": [["Rb", "1a", 0, 0, 0], ["Pb", "2l", 0.5, 0.2488, 0.5], ["Pu", "1b", 0, 0.5, 0], ["Cl", "2m", 0.2772, 0, 0.6245], ["Cl", "2n", 0.2505, 0.5, 0.6836], ["Cl", "4o", 0.2381, 0.2874, 0.1595]]}}, "values": {"formation_energy_eV_per_atom": -1.846, "energy_above_hull_meV_per_atom": 59, "band_gap_eV": 1.95, "gap_is_direct": false, "least_direct_gap_eV": 1.97, "density_g_per_cm3": 4.23, "volume_Å3_per_atom": 33.64, "magnetic_order": "ferromagnetic", "kind_of_order_is_decided_in_this_method": false, "net_moment_μB_per_formula_unit": 5.0, "band_gap_with_spin_orbit_eV": 1.79, "dimensions_of_bonding": 3, "is_polar": false, "nearest_neighbours_Å": {"Pu–Cl": 2.72, "Pb–Cl": 2.75, "Rb–Cl": 3.18}, "neighbours": {"Rb": "6 Cl (2 at 3.18 and 4 at 3.21 Å) [RbCl₆ octahedron, angles 73 to 107°]", "Pb": "6 Cl at 2.75 to 3.18 Å [PbCl₆ octahedron, uneven bonds, angles 76 to 107°]", "Pu": "6 Cl (2 at 2.72, 2 at 2.73 and 2 at 2.79 Å) [PuCl₆ octahedron, angles 86 to 94°]", "Cl1 and Cl3": "1 Pu at 2.72 to 2.73 Å, 1 Pb at 2.90 to 2.91 Å and 1 Rb at 3.21 Å", "Cl2": "1 Pu at 2.79 Å and 2 Pb at 2.96 and 3.18 Å", "Cl4": "2 Pb at 2.75 and 2.91 Å and 1 Rb at 3.18 Å"}, "lowest_mixture_of_other_formulas": [{"formula": "PbCl2", "space_group": "Pnma", "share_of_atoms": 0.5, "formation_energy_eV_per_atom": -1.383, "structure_is_from": "the Materials Project"}, {"formula": "Rb2PuCl5", "space_group": "Pnma", "share_of_atoms": 0.333, "formation_energy_eV_per_atom": -2.41, "structure_is_from": "the Materials Project"}, {"formula": "PuCl3", "space_group": "P6_3/m", "share_of_atoms": 0.167, "formation_energy_eV_per_atom": -2.461, "structure_is_from": "the Materials Project"}], "energy_above_that_mixture_meV_per_atom": 59}, "notes_on_the_results": {"notes": ["The lowest orders that were compared lie within 1 meV per magnetic atom of each other, so in this method the crystal would order only below about 10 K, if at all, unless other pairs of spins couple more strongly.", "The crystal's relaxation began in space group P2/m with 12 atoms in the primitive cell, and didn't keep that symmetry.", "Through its 6 Cl, Pb shares edges with 2 Pb, and corners with 4 Pu. Through its 6 Cl, Pu shares corners with 8 Pb. That count leaves out Rb.", "The magnetic order is undecided, since the lowest states are too close to rank with confidence.", "Occupations of the f shells' natural orbitals, out of 1 for each spin, with U = 1 eV on Pu: Pu, majority 1.00, 0.99 × 4, 0.07 × 2 and minority 0.04 × 2, 0.03, 0.02, 0.01 × 2, 0.00. These 5f orbitals are found without spin–orbit coupling, which would mix them, so the real states are combinations of them.", "The electrons with a U may settle in several states, and this is the lowest that a search found in this cell.", "The band gap is indirect, from Γ to the zone-boundary point k = (0.5, 0.5, 0.5). Both edges of the gap belong to the majority spin. The least direct gap within one spin lies at the zone-boundary point k = (0, 0, 0.5). Here k is in the reciprocal axes of the conventional cell."]}, "run_times": {"relaxation_and_ground_state": ["The learned potential PET-OMat, first guess at the structure, which DFT may not use (12 atoms): 7 s on 4 vCPUs (AMD EPYC).", "r²SCAN+U single point, 11 runs (12 atoms, spin-polarised): from 48 s (18 k-points, light settings) to 5.5 min (24 k-points) on 4 vCPUs (Intel Xeon), summing to 21 min.", "r²SCAN+U single point, 11 runs (spin-polarised): from 7 s (12 atoms, 32 k-points, light settings) to 29 min (24 atoms, 48 k-points) on 16 vCPUs, summing to 46 min.", "r²SCAN+U search for the lowest filling of the orbitals, 3 runs (12 atoms, 8 k-points, spin-polarised, light settings): 3.8 to 7.6 min each on 4 vCPUs (Intel Xeon), summing to 16 min.", "r²SCAN+U relaxation, with its SCF unconverged, 2 runs (12 atoms, 24 k-points, spin-polarised): 30 s and 4.8 min (4 steps) on 16 vCPUs.", "r²SCAN+U relaxation, 3 runs (12 atoms, 24 k-points, spin-polarised): from 89 s (2 steps) to 19 min (19 steps) on 16 vCPUs (Intel Xeon), summing to 32 min.", "r²SCAN+U single point with band energies, 3 runs (12 atoms, spin-polarised): from 27 s (18 k-points, bands at 15 k-points) to 78 s (96 k-points, bands at 114 k-points) on 16 vCPUs, summing to 2.3 min.", "r²SCAN+U+SOC single point with band energies, 2 runs (12 atoms, 18 k-points): 64 s (bands at 15 k-points) and 24 min (with a search for the band edges over many further k-points) on 16 vCPUs.", "Together these used 32 vCPU-hours."]}}